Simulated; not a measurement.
{"material": "amorphous SiO₂/largely crystalline HfO₂ with an oxide layer of 75% Ga and 25% Y", "family": "dipole layers between amorphous silica and largely crystalline hafnia", "design": {"dopant": "Ga", "codopant": "Y", "share": 25}, "added_cations_1e14_per_cm2": {"Ga": 5.44, "Y": 1.81}, "method": "Learned potentials made this structure. NEP89 quenched the two films, and PET-MAD relaxed them, and then, with every mass set to 25 u, melted the middle of the stack at 5000 K, held it at 3200 K for 4.5 ps, cooled it to 1400 K in 9 ps and then to 100 K, and relaxed it. r²SCAN at 500 eV (PAW, Γ point, dipole correction) then relaxed it for up to 12 steps, towards 0.12 eV/Å. Atoms tagged 0 stayed where the potentials put them, and those tagged 2 moved as one body. The undoped stacks' and crystalline oxides' values were calculated beforehand in the DFT code, with the same PAW files. A threshold shift is the vacuum step of a blank, which is the same stack with a layer of HfO₂, less this stack's.", "check_against_measurements": "This method missed its check: for six elements, differences between mean shifts were 0.32 V off, where 0.25 was allowed and predicting no change gives 0.44. That supports a large change's direction, and not its size. The other quantities are unchecked. No measured shift was compared for Ga. Measured with Y alone, in other stacks: −0.14 V for 0.1 nm of its oxide, and −0.22 V for 0.7 nm (Zheng et al., IEEE Transactions on Electron Devices, 2022).", "limits": "There is no silicon channel, gate metal or fixed charge, and the layer was put at the interface by hand. The potentials have no explicit long-range electrostatics. PET-MAD's energies favour large dipoles more than r²SCAN's do, so it probably exaggerates differences between layers. The slab's free faces can set its gap. The melt's height is fixed by an assumed volume for each oxide, which the added thickness mostly repeats.", "note": "This is one small glass. Its step scatters from glass to glass by 0.6 to 1.2 V, depending on the layer, so only the mean of many is a prediction. A state's shares are as the DFT code divides it among the atoms, and another division would give other shares.", "zero_of_the_shifts": "The blank only adds HfO₂ to HfO₂, which should shift nothing, yet its vacuum step lies 0.26 ± 0.05 V from that of the stack with no layer, for an unknown cause. So the zero of these shifts is unsure by about that much, and those from the blank were mostly more negative than the measured ones. This layer's mean shift is negative from the blank and positive from the stack with no layer, so the calculation doesn't show which way it moves a threshold.", "threshold_shift_of_all_cells_V": {"mean": -0.03, "standard_error": 0.063, "cells": 128, "mean_from_the_stack_with_no_layer": 0.234}, "r2SCAN": {"vacuum_step_hafnia_less_silica_eV": -2.707, "slab_gap_eV": 3.545, "highest_filled_state_shares": {"Si": 0.03, "O": 0.96, "Hf": 0.0, "Ga": 0.01, "Y": 0.0}, "lowest_empty_state_shares": {"Si": 0.02, "O": 0.51, "Hf": 0.25, "Ga": 0.22, "Y": 0.01}, "threshold_shift_V": 0.685, "largest_force_left_eV_per_angstrom": 0.058, "dopants": {"Ga": {"effective_coordination_number": 3.76, "oxygen_bond_angstrom": 1.853, "share_of_its_oxygens_on_Si": 0.67, "share_of_its_oxygens_on_Hf": 0.43}, "Y": {"effective_coordination_number": 5.03, "oxygen_bond_angstrom": 2.219, "share_of_its_oxygens_on_Si": 0.2, "share_of_its_oxygens_on_Hf": 0.9}}, "Si_O_Si_bridges": 38, "oxygens_on_one_Si": 20, "O_O_bonds": 0}, "structure_from_the_learned_potentials": {"cell_angstrom": [10.5, 10.5, 29.0], "elements": "Si O Si O Si O Si Si O O O Si O Si O O O Si O O O O Si O Si O O O O Si O O O O O O Si Si Si Si Si O O O O O Si O O O O O O O O O Si O O O Si Si O O O Si O Si O O Si Si O O Hf Hf O O Hf O Hf O O O O Hf Hf O Hf O Hf O O Hf O O O O O Hf O Hf O O O O Hf O O O O Hf O O Hf O O Hf Hf O O Hf O Hf Hf O Hf O O O Hf O O O Hf O O O O O O Hf Hf O O Ga Ga O O Y O O O Ga Ga Ga O O Ga O O Y O O", "tags": "01010000111111011111110110011001001011101000011110000010000101001101001012122112212112211222111221112121111122121111221112221212122122122212122211111111111111111111", "positions_angstrom": [[3.743, 9.258, 7.374], [5.737, 3.009, 11.001], [0.996, 9.025, 6.532], [4.104, 1.156, 11.119], [5.669, 6.847, 7.54], [3.729, 0.395, 7.587], [1.188, 6.043, 6.213], [9.689, 3.949, 5.981], [0.554, 8.916, 15.427], [9.405, 6.069, 12.485], [2.376, 9.694, 11.13], [8.708, 1.236, 9.441], [2.662, 7.068, 10.854], [1.53, 3.938, 11.042], [6.398, 7.084, 8.965], [9.682, 4.158, 14.128], [4.656, 9.004, 10.948], [8.348, 1.768, 15.192], [0.455, 4.538, 9.941], [9.157, 10.426, 10.256], [2.372, 1.222, 16.457], [0.782, 2.692, 11.77], [3.985, 4.706, 6.334], [8.837, 8.615, 13.074], [3.856, 10.2, 11.782], [5.349, 4.508, 5.408], [6.988, 3.467, 7.242], [8.434, 2.516, 10.419], [0.825, 6.176, 15.582], [10.188, 5.199, 8.647], [9.614, 4.097, 7.608], [4.11, 9.875, 13.355], [8.946, 6.193, 8.931], [3.477, 3.138, 6.572], [1.903, 5.041, 12.188], [4.702, 2.614, 8.654], [7.265, 3.527, 10.964], [8.525, 5.03, 13.335], [4.353, 2.545, 10.284], [4.295, 1.884, 7.27], [2.551, 2.665, 15.621], [2.595, 9.152, 6.224], [4.532, 5.652, 7.584], [8.241, 4.316, 5.276], [0.747, 9.041, 8.143], [2.974, 3.423, 10.426], [2.498, 6.536, 12.399], [7.798, 7.38, 11.017], [1.488, 7.412, 13.368], [8.18, 1.117, 6.238], [0.695, 7.567, 5.865], [9.844, 1.242, 8.247], [0.072, 10.287, 6.044], [0.232, 5.026, 5.395], [10.374, 7.935, 10.897], [2.716, 5.594, 5.809], [6.854, 4.629, 6.09], [5.634, 1.477, 6.457], [7.288, 1.22, 8.648], [7.773, 3.914, 12.445], [9.772, 1.103, 6.596], [9.158, 7.588, 11.909], [5.046, 8.304, 7.037], [3.22, 8.6, 8.767], [7.159, 4.882, 10.121], [7.581, 6.388, 9.786], [6.85, 6.189, 6.6], [3.214, 8.483, 10.347], [0.929, 5.877, 7.824], [10.278, 2.436, 5.797], [1.437, 7.575, 14.997], [7.044, 1.832, 7.152], [4.761, 10.1, 18.208], [3.08, 3.089, 21.711], [3.667, 5.039, 17.94], [1.831, 6.581, 23.298], [5.934, 4.836, 23.722], [10.397, 3.327, 18.151], [0.983, 10.043, 19.668], [0.684, 4.832, 23.724], [1.832, 3.083, 23.298], [2.229, 1.451, 19.355], [8.329, 3.083, 21.712], [2.411, 6.624, 18.026], [10.373, 10.298, 17.85], [9.743, 8.331, 22.194], [7.081, 3.084, 23.298], [2.949, 7.988, 15.55], [1.022, 3.054, 19.798], [0.687, 8.332, 23.718], [4.494, 8.335, 22.193], [5.608, 10.085, 21.908], [6.965, 2.596, 15.169], [6.868, 6.372, 16.045], [7.674, 2.908, 18.453], [0.686, 1.334, 23.721], [8.328, 6.587, 21.711], [10.144, 1.328, 19.995], [1.226, 2.849, 14.714], [3.552, 8.286, 18.452], [3.127, 4.837, 23.67], [6.181, 6.587, 19.678], [0.357, 6.58, 21.908], [9.511, 2.365, 16.176], [5.335, 1.363, 20.174], [10.126, 8.547, 20.051], [6.152, 10.015, 19.713], [7.22, 8.29, 19.76], [0.359, 3.084, 21.908], [3.078, 10.083, 21.71], [5.348, 4.857, 16.543], [9.744, 4.832, 22.195], [10.17, 4.787, 20.19], [4.715, 4.776, 19.786], [9.059, 1.446, 17.993], [2.273, 9.768, 17.957], [8.378, 1.337, 23.669], [1.83, 10.082, 23.295], [1.068, 6.477, 19.65], [2.088, 8.285, 19.899], [2.142, 4.648, 19.426], [9.744, 1.334, 22.194], [5.936, 1.334, 23.723], [7.08, 6.584, 23.297], [6.015, 3.159, 19.578], [3.128, 8.334, 23.668], [8.767, 4.84, 18.612], [3.128, 1.336, 23.663], [4.76, 8.312, 20.112], [8.375, 4.835, 23.666], [4.494, 4.835, 22.194], [7.191, 4.819, 20.019], [8.379, 8.334, 23.67], [8.328, 10.085, 21.712], [0.084, 4.375, 15.994], [5.607, 3.084, 21.909], [3.078, 6.584, 21.711], [5.936, 8.337, 23.721], [8.777, 4.938, 16.586], [0.355, 10.083, 21.908], [4.922, 6.793, 18.047], [4.496, 1.334, 22.192], [7.082, 10.084, 23.299], [5.607, 6.586, 21.907], [3.929, 6.682, 13.131], [3.564, 1.069, 18.082], [5.456, 3.113, 15.98], [2.345, 3.924, 16.684], [10.11, 6.499, 18.362], [7.66, 9.221, 14.64], [8.091, 0.398, 16.054], [7.74, 0.097, 18.708], [8.187, 7.907, 16.188], [10.422, 2.594, 13.312], [4.236, 8.152, 14.183], [1.242, 10.17, 16.49], [4.012, 2.633, 14.996], [9.053, 1.454, 13.76], [10.395, 9.24, 9.694], [7.451, 6.381, 18.111], [4.72, 2.647, 17.868], [8.809, 8.381, 18.215], [5.846, 7.926, 15.071], [7.473, 5.717, 14.319]]}, "structure_after_r2SCAN": {"cell_angstrom": [10.5, 10.5, 29.0], "elements": "Si O Si O Si O Si Si O O O Si O Si O O O Si O O O O Si O Si O O O O Si O O O O O O Si Si Si Si Si O O O O O Si O O O O O O O O O Si O O O Si Si O O O Si O Si O O Si Si O O Hf Hf O O Hf O Hf O O O O Hf Hf O Hf O Hf O O Hf O O O O O Hf O Hf O O O O Hf O O O O Hf O O Hf O O Hf Hf O O Hf O Hf Hf O Hf O O O Hf O O O Hf O O O O O O Hf Hf O O Ga Ga O O Y O O O Ga Ga Ga O O Ga O O Y O O", "tags": "01010000111111011111110110011001001011101000011110000010000101001101001012122112212112211222111221112121111122121111221112221212122122122212122211111111111111111111", "positions_angstrom": [[3.743, 9.258, 7.374], [5.775, 3.022, 10.996], [0.996, 9.025, 6.532], [4.139, 1.184, 11.106], [5.669, 6.847, 7.54], [3.729, 0.395, 7.587], [1.188, 6.043, 6.213], [9.689, 3.949, 5.981], [0.696, 9.042, 15.342], [9.461, 6.097, 12.392], [2.479, 9.674, 11.174], [8.706, 1.249, 9.433], [2.802, 7.058, 10.85], [1.579, 3.981, 11.019], [6.398, 7.084, 8.965], [9.774, 4.229, 14.059], [4.758, 9.041, 10.88], [8.436, 1.869, 15.132], [0.478, 4.561, 9.94], [9.141, 10.438, 10.256], [2.521, 1.364, 16.349], [0.856, 2.712, 11.73], [3.985, 4.706, 6.334], [8.938, 8.646, 13.039], [3.963, 10.216, 11.746], [5.349, 4.508, 5.408], [6.988, 3.467, 7.242], [8.459, 2.548, 10.389], [0.927, 6.298, 15.524], [10.188, 5.199, 8.647], [9.614, 4.097, 7.608], [4.277, 9.899, 13.31], [8.946, 6.193, 8.931], [3.477, 3.138, 6.572], [1.94, 5.073, 12.186], [4.702, 2.614, 8.654], [7.295, 3.551, 10.954], [8.596, 5.067, 13.262], [4.386, 2.575, 10.278], [4.295, 1.884, 7.27], [2.672, 2.81, 15.515], [2.595, 9.152, 6.224], [4.532, 5.652, 7.584], [8.241, 4.316, 5.276], [0.747, 9.041, 8.143], [3.028, 3.476, 10.426], [2.594, 6.546, 12.387], [7.839, 7.451, 10.985], [1.604, 7.491, 13.312], [8.18, 1.117, 6.238], [0.695, 7.567, 5.865], [9.844, 1.242, 8.247], [0.072, 10.287, 6.044], [0.232, 5.026, 5.395], [10.44, 7.97, 10.856], [2.716, 5.594, 5.809], [6.854, 4.629, 6.09], [5.634, 1.477, 6.457], [7.288, 1.22, 8.648], [7.836, 3.917, 12.432], [9.772, 1.103, 6.596], [9.218, 7.625, 11.854], [5.046, 8.304, 7.037], [3.22, 8.6, 8.767], [7.167, 4.928, 10.16], [7.593, 6.419, 9.786], [6.85, 6.189, 6.6], [3.3, 8.489, 10.341], [0.929, 5.877, 7.824], [10.278, 2.436, 5.797], [1.559, 7.685, 14.933], [7.044, 1.832, 7.152], [4.898, 10.262, 18.086], [3.244, 3.249, 21.598], [3.803, 5.186, 17.827], [1.995, 6.741, 23.184], [6.098, 4.995, 23.608], [10.534, 3.484, 18.037], [1.119, 10.191, 19.558], [0.848, 4.992, 23.61], [1.996, 3.243, 23.184], [2.368, 1.606, 19.243], [8.493, 3.242, 21.598], [2.549, 6.77, 17.938], [10.511, 10.453, 17.743], [9.907, 8.491, 22.08], [7.245, 3.244, 23.184], [3.072, 8.078, 15.502], [1.154, 3.209, 19.675], [0.851, 8.492, 23.604], [4.658, 8.495, 22.08], [5.772, 10.245, 21.794], [7.07, 2.709, 15.086], [7.029, 6.496, 15.96], [7.816, 3.053, 18.378], [0.85, 1.494, 23.607], [8.492, 6.746, 21.597], [10.292, 1.484, 19.894], [1.328, 2.953, 14.64], [3.686, 8.432, 18.324], [3.291, 4.997, 23.556], [6.309, 6.747, 19.555], [0.521, 6.74, 21.794], [9.598, 2.494, 16.096], [5.487, 1.52, 20.067], [10.269, 8.7, 19.942], [6.279, 10.168, 19.598], [7.354, 8.446, 19.666], [0.523, 3.244, 21.794], [3.242, 10.243, 21.596], [5.498, 4.988, 16.478], [9.908, 4.991, 22.081], [10.315, 4.936, 20.08], [4.855, 4.943, 19.673], [9.177, 1.581, 17.898], [2.408, 9.926, 17.857], [8.542, 1.497, 23.556], [1.994, 10.242, 23.181], [1.209, 6.636, 19.532], [2.233, 8.444, 19.791], [2.282, 4.789, 19.315], [9.908, 1.494, 22.08], [6.1, 1.493, 23.609], [7.244, 6.744, 23.183], [6.145, 3.317, 19.462], [3.292, 8.494, 23.554], [8.9, 4.988, 18.516], [3.292, 1.495, 23.549], [4.894, 8.468, 19.992], [8.539, 4.995, 23.552], [4.658, 4.995, 22.081], [7.322, 4.979, 19.918], [8.543, 8.494, 23.556], [8.492, 10.245, 21.598], [0.198, 4.489, 15.896], [5.771, 3.244, 21.795], [3.242, 6.744, 21.597], [6.1, 8.496, 23.607], [8.895, 5.076, 16.5], [0.519, 10.242, 21.794], [5.065, 6.954, 17.919], [4.66, 1.494, 22.078], [7.246, 10.244, 23.185], [5.771, 6.746, 21.793], [4.013, 6.658, 13.154], [3.696, 1.223, 17.962], [5.566, 3.269, 15.855], [2.474, 4.066, 16.579], [10.251, 6.651, 18.26], [7.744, 9.357, 14.532], [8.175, 0.516, 16.011], [7.877, 0.238, 18.627], [8.316, 8.051, 16.078], [10.506, 2.644, 13.266], [4.358, 8.18, 14.116], [1.38, 10.308, 16.387], [4.124, 2.806, 14.869], [9.146, 1.502, 13.72], [10.379, 9.271, 9.661], [7.608, 6.547, 18.028], [4.83, 2.808, 17.773], [8.934, 8.529, 18.1], [5.977, 8.011, 14.99], [7.556, 5.776, 14.242]]}, "run_times": ["melt and quench of 2 cells with the learned potential PET-MAD, 64 runs (164 atoms): 2,656 to 9,174 s each on 4 vCPUs (AMD EPYC, Intel Xeon).", "r²SCAN relaxation, 128 runs (164 atoms): 116 to 869 s each on 16 vCPUs (AMD EPYC, Intel Xeon).", "HSE06 single point, 4 runs (164 atoms): 796 to 1,583 s each on 16 vCPUs (Intel Xeon)."]}